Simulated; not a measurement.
{"formula": "MoCoB", "space_group": "Pnma", "property": "vacancy", "of": {"defect": "Co vacancy", "charge": 0}, "method": {"name": "r²SCAN supercell, relaxed in a fixed cell", "program": "dft", "known_error": "In 25 pure metals the vacancy's energy was 0.3 eV from the measured one on average and up to 1.1 eV off; no alloy or metallic compound was checked, and of magnetic compounds only two oxides, whose O vacancies were 0.3 and 0.9 eV too high."}, "notes": ["It is in a supercell of 72 atoms that repeats every 9.3 Å.", "The remaining notes are on the crystal's structure and ground state.", "r²SCAN puts the magnetic metals Cr, Fe and Co too low in energy beside many of their compounds, so one that has been made can seem unstable, most of all where that element is among its competing phases."], "caution": "Some of these results are doubtful; see the notes after them.", "structure": {"cell": {"a": 5.708, "b": 3.223, "c": 6.565}, "sites": [["Mo", "4c", 0.027, 0.25, 0.174], ["Co", "4c", 0.143, 0.25, 0.5577], ["B", "4c", 0.2732, 0.25, 0.8755]], "relaxed_in": "r²SCAN", "starting_structure": "a measured one from the Crystallography Open Database"}, "values": {"formation_energy_with_its_atom_put_in_its_element_eV": 2.13, "the_same_with_no_atom_moved_eV": 2.31, "element_as": "ferromagnetic fcc Co (space group Fm-3m, lower in r²SCAN than its usual form)", "change_of_net_moment_muB": 0.0}, "ground_state": {"method": "r²SCAN", "program": "dft", "energy_above_hull_meV_per_atom": 5, "magnetic_order": "none"}, "notes_on_the_results": {"notes": ["Relaxing moves the nearest atoms: 4 B by 0.02 Å outwards on average; 2 Co by 0.05 Å inwards.", "A learned potential (PET-OMat) gave DFT its first guess, and found no other low minimum by pushing the atoms around this vacancy.", "The crystal lies above a mixture that has elemental Co, so Co's chemical potential in it may be above the element's, which would raise the energy by as much."]}, "run_times": {"this_property": ["The learned potential PET-OMat, relaxations of a supercell with a vacancy (71 atoms, 1 defect position): 43 s on 16 vCPUs (AMD EPYC).", "r²SCAN relaxation in a fixed cell, 2 runs (24 k-points): 64 s (72 atoms, 4 steps) and 76 s (71 atoms, 5 steps) on 16 vCPUs (AMD EPYC).", "r²SCAN single point, 5 runs: from 48 s (12 atoms, 1,470 k-points) to 6.5 min (71 atoms, 245 k-points) on 16 vCPUs (AMD EPYC), summing to 15 min.", "r²SCAN single point (12 atoms, 144 k-points): 13 s on 4 vCPUs (AMD EPYC).", "Together these used 4.8 vCPU-hours.", "Its runs, timed or not, include those on the perfect crystal, but not any shared ones behind its element's energy."]}}